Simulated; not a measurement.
{"formula": "Ca4Mg3Ga", "space_group": "P4/mmm", "property": "relaxed structure and formation energy", "method": {"name": "r²SCAN", "program": "dft", "known_error": "On alloys and other crystals with few anions or none in our tests, it missed measured formation enthalpies by 0.05 eV per atom and volumes by 1.5% on average. Its competing phases and elements may have used any of our builds. Put on one zero, their energies agreed within 0.13 meV per atom in nine of ten, but about one magnetic run in fifty ended in another state."}, "notes": ["A learned potential took the relaxation's first steps, and DFT finished it. No distortion of lower symmetry was looked for, except any that an order of spins or orbitals brings, so the crystal may be unstable against one.", "The hull is built from a list of measured and predicted phases of these elements, in the same method. Most of those were relaxed by a learned potential and then loosely by DFT, which in a few left the potential's cell as it was.", "The states at the Fermi level are averaged over about 0.1 eV.", "A label such as Ca1 counts that element's sites, in the structure's order.", "The formation energy is relative to fcc Ca, hcp Mg and α-Ga.", "Our list of phases has no other structure of this formula, so none was compared."], "values": {"formation_energy_eV_per_atom": -0.182, "energy_above_hull_meV_per_atom": 52, "cohesive_energy_eV_per_atom": 2.22, "band_gap_eV": 0.0, "states_at_fermi_level_per_eV_per_atom": 0.64, "unenhanced_sommerfeld_coefficient_mJ_per_K2_per_mol_of_atoms": 1.51, "density_g_per_cm3": 2.15, "volume_Å3_per_atom": 29.3, "magnetic_order": "none", "dimensions_of_bonding": 3, "is_polar": false, "nearest_neighbours_Å": {"Ca–Ga": 3.2, "Ca–Mg": 3.41}, "neighbours": {"Ca1": "8 Mg (4 at 3.41 and 4 at 3.42 Å) and 4 Ca at 3.83 Å", "Ca2": "4 Ga at 3.20 Å, 5 Ca (1 at 3.43 and 4 at 3.83 Å) and 4 Mg at 3.44 Å", "Mg1": "8 Ca at 3.42 Å", "Mg2": "8 Ca (4 at 3.41 and 4 at 3.44 Å)", "Ga": "8 Ca at 3.20 Å [cube]"}, "shortest_distances_of_other_pairs_Å": {"Mg–Mg": 3.83, "Ga–Ga": 3.83, "Mg–Ga": 3.83}, "lowest_mixture_of_other_formulas": [{"formula": "CaMg2", "space_group": "P6_3/mmc", "share_of_atoms": 0.562, "formation_energy_eV_per_atom": -0.131, "structure_is_from": "the Materials Project"}, {"formula": "Ca28Ga11", "space_group": "Imm2", "share_of_atoms": 0.429, "formation_energy_eV_per_atom": -0.362, "structure_is_from": "the Materials Project"}, {"formula": "Ca8Ga7", "space_group": "P2_13", "share_of_atoms": 0.009, "formation_energy_eV_per_atom": -0.519, "structure_is_by_analogy": true}], "energy_above_that_mixture_meV_per_atom": 52}, "structure": {"cell": {"a": 3.829, "c": 15.986}, "sites": [["Ca", "2g", 0, 0, 0.1303], ["Ca", "2g", 0, 0, 0.3928], ["Mg", "1c", 0.5, 0.5, 0], ["Mg", "2h", 0.5, 0.5, 0.2602], ["Ga", "1d", 0.5, 0.5, 0.5]], "relaxed_in": "r²SCAN", "before_relaxation": {"source": "a calculated one from the Alexandria database", "space_group": "P4/mmm", "cell": {"a": 3.795, "c": 16.301}, "sites": [["Ca", "2g", 0, 0, 0.1311], ["Ca", "2g", 0, 0, 0.3932], ["Mg", "1c", 0.5, 0.5, 0], ["Mg", "2h", 0.5, 0.5, 0.2617], ["Ga", "1d", 0.5, 0.5, 0.5]]}}, "notes_on_the_results": {"notes": ["The relaxed crystal is itself among the listed phases, one from Alexandria.", "No lower state came from starting with parallel or opposed spins."]}, "run_times": {"relaxation_and_ground_state": ["The learned potential PET-MAD, first guess at the structure, which DFT may not use (8 atoms): 12 s on 4 vCPUs (AMD EPYC).", "r²SCAN single point, 9 runs (8 atoms): from 8 s (200 k-points, light settings) to 19 s (243 k-points, spin-polarised, light settings) on 4 vCPUs (AMD EPYC), summing to 2.0 min.", "r²SCAN single point, 4 runs (16 atoms, spin-polarised, light settings): from 7 s (100 k-points) to 13 s (128 k-points) on 16 vCPUs (AMD EPYC), summing to 40 s.", "r²SCAN relaxation (8 atoms, 196 k-points, 5 steps): 20 s on 4 vCPUs (AMD EPYC).", "r²SCAN single point with band energies (8 atoms, 200 k-points, bands at 111 k-points): 11 s on 16 vCPUs (AMD EPYC).", "Together these used 24 vCPU-minutes."]}}